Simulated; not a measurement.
{"material": "amorphous SiO₂/largely crystalline HfO₂ with an oxide layer of 75% Ca and 25% Ra", "family": "dipole layers between amorphous silica and largely crystalline hafnia", "design": {"dopant": "Ca", "codopant": "Ra", "share": 25}, "added_cations_1e14_per_cm2": {"Ca": 5.44, "Ra": 1.81}, "method": "Learned potentials made this structure. NEP89 quenched the two films, and PET-MAD relaxed them, and then, with every mass set to 25 u, melted the middle of the stack at 5000 K, held it at 3200 K for 4.5 ps, cooled it to 1400 K in 9 ps and then to 100 K, and relaxed it. r²SCAN at 500 eV (PAW, Γ point, dipole correction) then relaxed it for up to 12 steps, towards 0.12 eV/Å. Atoms tagged 0 stayed where the potentials put them, and those tagged 2 moved as one body. The undoped stacks' and crystalline oxides' values were calculated beforehand in the DFT code, with the same PAW files. A threshold shift is the vacuum step of a blank, which is the same stack with a layer of HfO₂, less this stack's.", "check_against_measurements": "This method missed its check: for six elements, differences between mean shifts were 0.32 V off, where 0.25 was allowed and predicting no change gives 0.44. That supports a large change's direction, and not its size. The other quantities are unchecked. No measured shift was compared for Ca. No measured shift was compared for Ra.", "limits": "There is no silicon channel, gate metal or fixed charge, and the layer was put at the interface by hand. The potentials have no explicit long-range electrostatics. PET-MAD's energies favour large dipoles more than r²SCAN's do, so it probably exaggerates differences between layers. The slab's free faces can set its gap. The melt's height is fixed by an assumed volume for each oxide, which the added thickness mostly repeats.", "note": "This is one small glass. Its step scatters from glass to glass by 0.6 to 1.2 V, depending on the layer, so only the mean of many is a prediction. A state's shares are as the DFT code divides it among the atoms, and another division would give other shares.", "zero_of_the_shifts": "The blank only adds HfO₂ to HfO₂, which should shift nothing, yet its vacuum step lies 0.26 ± 0.05 V from that of the stack with no layer, for an unknown cause. So the zero of these shifts is unsure by about that much, and those from the blank were mostly more negative than the measured ones.", "threshold_shift_of_all_cells_V": {"mean": -1.107, "standard_error": 0.083, "cells": 127, "mean_from_the_stack_with_no_layer": -0.846}, "r2SCAN": {"vacuum_step_hafnia_less_silica_eV": -1.001, "slab_gap_eV": 4.4, "highest_filled_state_shares": {"O": 0.94, "Si": 0.03, "Hf": 0.01, "Ca": 0.01, "Ra": 0.0}, "lowest_empty_state_shares": {"O": 0.48, "Si": 0.02, "Hf": 0.43, "Ca": 0.04, "Ra": 0.03}, "threshold_shift_V": -0.828, "largest_force_left_eV_per_angstrom": 0.056, "dopants": {"Ca": {"effective_coordination_number": 4.74, "oxygen_bond_angstrom": 2.315, "share_of_its_oxygens_on_Si": 0.46, "share_of_its_oxygens_on_Hf": 0.58}, "Ra": {"effective_coordination_number": 5.63, "oxygen_bond_angstrom": 2.826, "share_of_its_oxygens_on_Si": 0.64, "share_of_its_oxygens_on_Hf": 0.45}}, "Si_O_Si_bridges": 43, "oxygens_on_one_Si": 10, "O_O_bonds": 0}, "structure_from_the_learned_potentials": {"cell_angstrom": [10.5, 10.5, 29.0], "elements": "O O Si O O Si O O O O Si Si O Si O O Si Si Si O Si O O O Si Si O O O O Si Si O O O O Si O O O O O Si O Si Si O Si O O O O Si O O O O O O O O Si O Si Si Si O O Si O O O O O Hf O O O O O O Hf Hf Hf Hf O Hf Hf O O O O O O O Hf O Hf O O O O O O Hf O Hf Hf O O Hf O Hf O O O O O Hf Hf Hf O O Hf O O O Hf O O O Hf Hf O O Hf O O O O Hf Hf O O Ca O O Ra O O O O Ca Ca Ra O Ca O Ca Ca", "tags": "1001110011011110011100101001010001101000000101000011000101100111111101012112212121111221111122222121122112221122212211111111222211122122121122221111111111111111", "positions_angstrom": [[8.314, 3.832, 9.478], [4.109, 6.675, 7.357], [1.584, 4.051, 7.88], [0.566, 5.727, 16.482], [7.683, 3.143, 12.97], [2.378, 4.726, 10.849], [2.352, 7.379, 5.604], [8.678, 5.124, 7.497], [3.592, 1.814, 10.27], [9.512, 1.186, 12.869], [1.629, 8.667, 6.324], [7.934, 1.523, 12.752], [1.372, 6.908, 12.983], [1.416, 8.896, 9.53], [6.067, 9.306, 12.102], [1.655, 8.47, 7.95], [7.398, 9.168, 8.413], [2.619, 7.445, 11.984], [9.927, 4.913, 15.618], [5.789, 4.932, 13.574], [3.836, 0.393, 6.182], [2.869, 3.189, 7.412], [3.812, 7.756, 12.986], [0.127, 3.354, 7.716], [6.277, 3.865, 12.503], [7.943, 5.652, 6.133], [7.91, 9.407, 5.313], [10.332, 4.973, 13.978], [6.96, 10.434, 7.493], [2.789, 6.267, 10.872], [5.672, 6.67, 7.776], [6.789, 10.482, 5.872], [5.194, 10.15, 5.632], [2.143, 10.383, 9.423], [2.179, 8.607, 10.969], [5.534, 3.272, 6.538], [0.424, 5.628, 12.627], [0.074, 8.82, 5.836], [6.182, 8.06, 8.472], [6.534, 6.389, 6.445], [7.602, 4.289, 5.261], [2.514, 9.981, 5.93], [3.943, 3.288, 6.182], [5.048, 10.321, 9.98], [9.007, 8.393, 6.039], [6.445, 10.217, 10.865], [3.984, 0.674, 7.787], [2.973, 6.073, 6.351], [8.116, 2.613, 7.164], [3.692, 1.853, 5.428], [10.412, 8.267, 9.898], [1.72, 4.283, 9.476], [9.042, 3.619, 8.011], [3.614, 4.779, 5.528], [7.008, 1.477, 5.228], [6.591, 4.79, 11.17], [8.846, 6.849, 5.486], [3.703, 4.016, 11.332], [7.217, 1.083, 11.339], [8.65, 8.45, 7.637], [5.913, 5.393, 8.745], [3.68, 0.487, 9.362], [8.656, 7.954, 11.992], [9.316, 7.299, 10.721], [3.786, 2.455, 11.745], [7.277, 5.118, 9.725], [8.116, 6.527, 9.857], [5.299, 2.526, 12.37], [7.038, 2.917, 5.998], [7.639, 9.6, 9.913], [1.665, 5.462, 7.102], [7.223, 0.674, 13.938], [0.391, 6.048, 23.766], [8.635, 1.231, 17.84], [2.763, 4.225, 19.636], [8.031, 7.79, 21.757], [5.31, 0.794, 21.952], [8.505, 5.642, 15.789], [8.075, 2.538, 23.712], [3.688, 9.398, 19.972], [0.385, 2.549, 23.771], [5.06, 9.441, 18.287], [2.651, 7.648, 19.629], [10.385, 6.214, 18.398], [5.384, 6.006, 18.39], [0.384, 9.551, 23.772], [6.783, 4.289, 23.339], [7.908, 7.86, 19.676], [1.007, 8.14, 18.539], [3.864, 7.665, 18.006], [5.897, 9.411, 16.408], [6.782, 5.992, 19.91], [8.031, 4.287, 21.754], [8.075, 9.535, 23.718], [5.31, 4.294, 21.949], [1.533, 7.8, 23.343], [0.06, 0.796, 21.955], [0.062, 9.338, 17.09], [2.781, 7.806, 21.756], [3.95, 2.634, 20.072], [8.833, 9.35, 15.98], [8.031, 0.786, 21.759], [5.31, 7.797, 21.951], [6.706, 2.416, 19.592], [5.22, 2.643, 18.187], [0.058, 7.799, 21.956], [4.195, 2.545, 22.238], [6.781, 7.79, 23.342], [5.88, 2.355, 16.363], [6.446, 7.789, 18.28], [1.531, 0.799, 23.346], [8.08, 6.034, 23.712], [9.446, 2.544, 22.241], [6.595, 9.876, 19.506], [5.634, 2.542, 23.766], [2.826, 9.551, 23.717], [6.561, 4.356, 18.031], [1.316, 8.915, 15.75], [7.862, 4.236, 19.618], [7.297, 7.736, 16.235], [10.241, 2.467, 17.919], [0.71, 0.64, 17.73], [9.13, 9.544, 20.094], [8.011, 0.8, 19.694], [2.782, 4.297, 21.753], [2.831, 6.049, 23.707], [2.829, 2.552, 23.715], [9.448, 6.043, 22.24], [1.422, 2.976, 18.904], [10.141, 3.284, 15.933], [3.992, 6.052, 20.08], [9.444, 9.546, 22.244], [6.78, 0.789, 23.344], [9.002, 7.655, 17.898], [5.638, 6.043, 23.763], [4.198, 6.046, 22.235], [9.392, 4.391, 18.266], [0.06, 4.294, 21.955], [9.256, 6.202, 20.117], [9.292, 2.498, 20.057], [1.536, 4.297, 23.341], [4.194, 9.546, 22.242], [5.633, 9.542, 23.77], [2.781, 0.803, 21.76], [6.607, 4.388, 15.613], [7.069, 7.923, 14.364], [10.11, 5.966, 11.298], [2.926, 6.886, 15.517], [1.336, 4.365, 12.096], [4.329, 0.785, 18.02], [1.5, 5.849, 19.516], [3.98, 4.362, 18.006], [7.35, 0.681, 16.125], [0.677, 2.474, 13.473], [4.637, 10.34, 13.992], [5.729, 6.333, 16.378], [8.721, 9.339, 13.654], [2.796, 1.84, 12.845], [6.308, 7.085, 12.517], [2.46, 0.89, 19.427]]}, "structure_after_r2SCAN": {"cell_angstrom": [10.5, 10.5, 29.0], "elements": "O O Si O O Si O O O O Si Si O Si O O Si Si Si O Si O O O Si Si O O O O Si Si O O O O Si O O O O O Si O Si Si O Si O O O O Si O O O O O O O O Si O Si Si Si O O Si O O O O O Hf O O O O O O Hf Hf Hf Hf O Hf Hf O O O O O O O Hf O Hf O O O O O O Hf O Hf Hf O O Hf O Hf O O O O O Hf Hf Hf O O Hf O O O Hf O O O Hf Hf O O Hf O O O O Hf Hf O O Ca O O Ra O O O O Ca Ca Ra O Ca O Ca Ca", "tags": "1001110011011110011100101001010001101000000101000011000101100111111101012112212121111221111122222121122112221122212211111111222211122122121122221111111111111111", "positions_angstrom": [[8.312, 3.841, 9.474], [4.109, 6.675, 7.357], [1.584, 4.051, 7.88], [0.631, 5.849, 16.488], [7.745, 3.21, 12.898], [2.385, 4.752, 10.832], [2.352, 7.379, 5.604], [8.678, 5.124, 7.497], [3.63, 1.832, 10.272], [9.551, 1.239, 12.784], [1.629, 8.667, 6.324], [7.976, 1.59, 12.695], [1.45, 6.932, 12.994], [1.426, 8.917, 9.533], [6.138, 9.375, 12.108], [1.655, 8.47, 7.95], [7.398, 9.168, 8.413], [2.67, 7.461, 11.96], [9.992, 5.026, 15.638], [5.858, 4.981, 13.588], [3.836, 0.393, 6.182], [2.869, 3.189, 7.412], [3.897, 7.755, 12.919], [0.127, 3.354, 7.716], [6.318, 3.922, 12.499], [7.943, 5.652, 6.133], [7.91, 9.407, 5.313], [10.376, 5.043, 13.994], [6.96, 10.434, 7.493], [2.776, 6.297, 10.822], [5.672, 6.67, 7.776], [6.789, 10.482, 5.872], [5.194, 10.15, 5.632], [2.155, 10.405, 9.421], [2.182, 8.633, 10.975], [5.534, 3.272, 6.538], [0.467, 5.683, 12.638], [0.074, 8.82, 5.836], [6.182, 8.06, 8.472], [6.534, 6.389, 6.445], [7.602, 4.289, 5.261], [2.514, 9.981, 5.93], [3.943, 3.288, 6.182], [5.073, 10.332, 9.967], [9.007, 8.393, 6.039], [6.474, 10.263, 10.852], [3.984, 0.674, 7.787], [2.973, 6.073, 6.351], [8.116, 2.613, 7.164], [3.692, 1.853, 5.428], [10.419, 8.3, 9.889], [1.713, 4.279, 9.474], [9.042, 3.619, 8.011], [3.614, 4.779, 5.528], [7.008, 1.477, 5.228], [6.596, 4.846, 11.163], [8.846, 6.849, 5.486], [3.72, 4.056, 11.303], [7.239, 1.145, 11.291], [8.65, 8.45, 7.637], [5.913, 5.393, 8.745], [3.699, 0.5, 9.369], [8.652, 7.982, 11.974], [9.329, 7.325, 10.715], [3.822, 2.502, 11.736], [7.288, 5.141, 9.722], [8.154, 6.536, 9.831], [5.331, 2.593, 12.362], [7.038, 2.917, 5.998], [7.658, 9.626, 9.898], [1.665, 5.462, 7.102], [7.287, 0.772, 13.91], [0.46, 6.201, 23.781], [8.724, 1.342, 17.849], [2.84, 4.377, 19.645], [8.1, 7.943, 21.772], [5.379, 0.947, 21.967], [8.579, 5.77, 15.8], [8.144, 2.691, 23.726], [3.776, 9.54, 19.998], [0.454, 2.702, 23.786], [5.144, 9.588, 18.311], [2.726, 7.798, 19.628], [10.465, 6.372, 18.4], [5.456, 6.159, 18.404], [0.452, 9.704, 23.787], [6.852, 4.442, 23.354], [7.992, 8.013, 19.687], [1.092, 8.278, 18.517], [3.938, 7.821, 18.018], [6.009, 9.582, 16.444], [6.861, 6.142, 19.925], [8.1, 4.44, 21.768], [8.144, 9.688, 23.732], [5.379, 4.447, 21.964], [1.602, 7.953, 23.358], [0.129, 0.949, 21.97], [0.15, 9.502, 17.083], [2.85, 7.958, 21.771], [4.031, 2.794, 20.091], [8.921, 9.473, 15.944], [8.1, 0.939, 21.774], [5.379, 7.95, 21.966], [6.792, 2.555, 19.603], [5.301, 2.793, 18.206], [0.127, 7.952, 21.971], [4.264, 2.698, 22.253], [6.85, 7.943, 23.357], [5.977, 2.494, 16.395], [6.52, 7.935, 18.311], [1.6, 0.952, 23.361], [8.149, 6.187, 23.727], [9.515, 2.696, 22.255], [6.683, 10.02, 19.531], [5.703, 2.695, 23.781], [2.895, 9.704, 23.731], [6.632, 4.505, 18.057], [1.402, 9.093, 15.757], [7.938, 4.391, 19.629], [7.365, 7.903, 16.247], [10.317, 2.608, 17.956], [0.805, 0.798, 17.734], [9.22, 9.691, 20.119], [8.093, 0.939, 19.708], [2.85, 4.45, 21.768], [2.9, 6.202, 23.722], [2.898, 2.705, 23.73], [9.517, 6.196, 22.255], [1.502, 3.126, 18.925], [10.185, 3.405, 15.972], [4.068, 6.207, 20.095], [9.513, 9.699, 22.258], [6.849, 0.942, 23.358], [9.075, 7.809, 17.907], [5.706, 6.196, 23.778], [4.267, 6.199, 22.249], [9.461, 4.546, 18.289], [0.129, 4.447, 21.97], [9.343, 6.361, 20.128], [9.377, 2.639, 20.064], [1.605, 4.45, 23.356], [4.263, 9.699, 22.256], [5.702, 9.695, 23.784], [2.85, 0.956, 21.774], [6.672, 4.537, 15.64], [7.109, 8.03, 14.379], [10.144, 6.019, 11.314], [3.004, 6.987, 15.526], [1.352, 4.406, 12.088], [4.417, 0.934, 18.069], [1.582, 6.0, 19.507], [4.049, 4.508, 18.01], [7.459, 0.839, 16.099], [0.711, 2.511, 13.423], [4.708, 10.411, 14.025], [5.798, 6.478, 16.397], [8.735, 9.419, 13.61], [2.824, 1.904, 12.833], [6.31, 7.164, 12.548], [2.554, 1.042, 19.442]]}, "run_times": ["melt and quench of 2 cells with the learned potential PET-MAD, 64 runs (160 atoms): 3,443 to 6,582 s each on 4 vCPUs (AMD EPYC, Intel Xeon).", "r²SCAN relaxation, 127 runs (160 atoms): 231 to 2,718 s each on 16 vCPUs (AMD EPYC, Intel Xeon).", "HSE06 single point, 4 runs (160 atoms): 812 to 946 s each on 16 vCPUs (Intel Xeon)."]}